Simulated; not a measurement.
{"formula": "Y5Co2Au", "space_group": "I4/mcm", "property": "relaxed structure and formation energy", "method": {"name": "r²SCAN", "program": "our DFT code", "known_error": "On magnetic metals in our tests, it missed measured formation enthalpies by 0.08 eV per atom and volumes by 2% on average. Its competing phases and elements may have used any of our builds. Put on one zero, their energies agreed within 0.13 meV per atom in nine of ten, but about one magnetic run in fifty ended in another state."}, "notes": ["A learned potential took the relaxation's first steps, and DFT finished it. No distortion of lower symmetry was looked for, except any that an order of spins or orbitals brings, so the crystal may be unstable against one.", "The values with spin–orbit coupling rest on a further run, with no atom moved and the spins started along c. All the others leave it out. In our tests on six compounds, our DFT code and VASP differed by 0.01 eV per atom on average in the coupling's effect on the formation energy.", "The hull is built from a list of measured and predicted phases of these elements, in the same method. Most of those were relaxed by a learned potential and then loosely by DFT, which in a few left the potential's cell as it was.", "In our tests the cohesive energies of 22 transition metals missed by 0.4 eV per atom on average, and a compound carries its elements' errors in proportion.", "The states at the Fermi level are averaged over about 0.1 eV.", "A label such as Y1 counts that element's sites, in the structure's order.", "The formation energy is relative to hcp Y (ferromagnetic in r²SCAN, unlike the real metal; the moments lower that metal by about 40 meV per Y atom), ferromagnetic fcc Co (lower in r²SCAN than its usual form) and fcc Au.", "Our list of phases has no other structure of this formula, so none was compared.", "r²SCAN puts the magnetic metals Cr, Fe and Co too low in energy beside many of their compounds, so one that has been made can seem unstable, most of all where that element is among its competing phases. In our tests, the formation energies of CoSb, Co₂P, Zr₂Co, HfCo₂, FeGe, FeSi and Cr₃Si lay about 0.1 to 0.2 eV per atom above measured ones, but those of Pt's alloys with Cr or Fe (CrPt₃, FePt, FePt₃ and Fe₃Pt) lay about as far below.", "r²SCAN can give a metal moments that are too large, or that the real one lacks, and can choose the wrong order."], "caution": "Some of these results are doubtful; see the notes after them.", "values": {"formation_energy_eV_per_atom": -0.288, "energy_above_hull_meV_per_atom": 36, "cohesive_energy_eV_per_atom": 4.47, "band_gap_eV": 0.0, "states_at_fermi_level_per_eV_per_atom": 0.83, "unenhanced_sommerfeld_coefficient_mJ_per_K2_per_mol_of_atoms": 1.95, "density_g_per_cm3": 6.6, "volume_Å3_per_atom": 23.86, "magnetic_order": "antiferromagnetic", "kind_of_order_is_decided_in_this_method": true, "net_moment_μB_per_formula_unit": 0.0, "formation_energy_with_spin_orbit_eV_per_atom": -0.304, "band_gap_with_spin_orbit_eV": 0.0, "states_at_fermi_level_with_spin_orbit_per_eV_per_atom": 0.78, "dimensions_of_bonding": 3, "is_polar": false, "nearest_neighbours_Å": {"Co–Co": 2.22, "Y–Co": 2.91, "Y–Au": 3.13}, "neighbours": {"Y1": "4 Co at 2.98 Å, 8 Y at 3.36 Å and 2 Au at 3.57 Å", "Y2": "3 Co (2 at 2.91 and 1 at 3.01 Å), 2 Au at 3.13 Å and 4 Y (2 at 3.36, 1 at 3.52 and 1 at 3.62 Å)", "Co": "1 Co at 2.22 Å and 8 Y (4 at 2.91, 2 at 2.98 and 2 at 3.01 Å)", "Au": "10 Y (8 at 3.13 and 2 at 3.57 Å)"}, "lowest_mixture_of_other_formulas": [{"formula": "YCo", "space_group": "R-3m", "share_of_atoms": 0.5, "formation_energy_eV_per_atom": -0.116, "structure_is_from": "the Materials Project"}, {"formula": "Y2Au", "space_group": "Pnma", "share_of_atoms": 0.375, "formation_energy_eV_per_atom": -0.709, "structure_is_from": "the Materials Project"}, {"formula": "Y", "share_of_atoms": 0.125}], "energy_above_that_mixture_meV_per_atom": 36}, "structure": {"cell": {"a": 7.314, "c": 14.276}, "sites": [["Y", "4c", 0, 0, 0], ["Y", "16l", 0.1749, 0.6749, 0.1396], ["Co", "8h", 0.3926, 0.8926, 0], ["Au", "4a", 0, 0, 0.25]], "relaxed_in": "r²SCAN", "before_relaxation": {"source": "a calculated one from the Alexandria database", "space_group": "I4/mcm", "cell": {"a": 7.373, "c": 13.948}, "sites": [["Y", "4c", 0, 0, 0], ["Y", "16l", 0.1733, 0.6733, 0.1379], ["Co", "8h", 0.388, 0.888, 0], ["Au", "4a", 0, 0, 0.25]]}}, "notes_on_the_results": {"notes": ["The relaxed crystal is itself among the listed phases, one from Alexandria.", "In its magnetic order, a distortion strains the crystal by up to 0.2%, which is averaged out in the structure that is given."]}, "run_times": {"relaxation_and_ground_state": ["The learned potential PET-OMat, first guess at the structure, which DFT may not use (16 atoms): 10 s on 4 vCPUs (Intel Xeon).", "Our DFT code, r²SCAN single point, 2 runs (16 atoms): 17 s (147 k-points, light settings) and 42 s (32 k-points, spin-polarised) on 4 vCPUs (AMD EPYC).", "Our DFT code, r²SCAN single point, 11 runs (spin-polarised): from 14 s (16 atoms, 147 k-points, light settings) to 94 s (32 atoms, 128 k-points) on 16 vCPUs (AMD EPYC), summing to 6.9 min.", "Our DFT code, r²SCAN relaxation, 2 runs (spin-polarised, 5 steps): 30 s (16 atoms, 5×5×5 k-mesh) and 86 s (32 atoms, 60 k-points) on 16 vCPUs (AMD EPYC).", "Our DFT code, r²SCAN single point, 2 runs (spin-polarised, light settings): 3.5 min (16 atoms, 147 k-points) and 4.5 min (32 atoms, 64 k-points) on 16 vCPUs (AMD EPYC).", "Our DFT code, r²SCAN single point with band energies (32 atoms, 128 k-points, bands at 76 k-points, spin-polarised): 3.5 min on 16 vCPUs (AMD EPYC).", "Our DFT code, r²SCAN single point with density of states (32 atoms, 36 k-points, 288-point k-mesh for the density of states, spin-polarised): 81 s on 16 vCPUs (AMD EPYC).", "Our DFT code, r²SCAN+SOC single point with density of states (32 atoms, 36 k-points, 288-point k-mesh for the density of states): 5.3 min on 16 vCPUs (AMD EPYC).", "Together these used 7.3 vCPU-hours."]}}